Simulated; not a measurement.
{"film": "amorphous In–Ga oxide (In:Ga = 1:5)", "defect": "a proton", "series": "Protons in whole cells of amorphous In–Ga–Zn oxides, from film to film", "method": "Plane-wave PAW DFT in our DFT code, at the one k-point (¼, ¼, ¼) and at the film's own fixed lattice. r²SCAN found the structures, with the middle of a smooth cutoff at 330 eV in the searches and then at 540 eV. HSE06, DD-PBE0 and HISS are single points at those structures, at 510 eV. DD-PBE0 has 1/ε∞ = 0.298 of exact exchange, by the film's calculated ε∞, and HISS is a double range-separated hybrid. An even number of electrons was relaxed without spin, and then tested for a lower magnetic state in r²SCAN, but not in the hybrids. \"HSE06, relaxed\" has each structure converged again in HSE06. The search alone was at the k-point (½, ½, ½). A site is named by the metals about its O in the perfect film. The proton was relaxed from three starts on every O, and from more on the lower ones, with no anneal of the film. The hydride was relaxed in holes throughout the cell, and again about the lowest. A minimum or a hop wasn't kept if its atoms that move over 0.5 Å are 20 or more, and form a chain across the cell, and so join their own images. A glass can relax for good when it's disturbed. So at low or limiting minima the defect was undone and the film relaxed, and any gain of over 0.05 eV was added back there, and at each minimum that is nearer to that film than to the first. That test can miss a gain, so a low site may still owe some of its depth to one. It can also find a gain that a form hadn't taken, which puts that form too high. At −1, H was also searched throughout the cell as a hydroxyl beside two electrons that metals trap, mostly by drawing two metals together as the O between them made way. That search was at (¼, ¼, ¼), and passed over any form whose undoing left the glass itself lower. Each such form has its own correction for images. It had no hops, so how fast it arises is unknown. The table's energies are r²SCAN single points at 540 eV on the search's structures. An O's lowest minimum may also be one that the search for hops came upon, and the low sites were searched hardest. The cell's lowest were relaxed again at 540 eV. A linear fit of ours, of the hybrids' energies to interatomic distances, then picked any further minima of charge +1 that a hybrid might put under the lowest, and up to three of those were converged too. One was passed over if it lay in another relaxed film, or if its own or a neighbour's undoing showed a gain in r²SCAN, or by that fit one of over half its depth in a hybrid. No value is the fit's. A formation energy has the Fermi level at the same method's conduction edge, with the atoms at rest, counts O from ½O₂ and H from ½H₂, and has Kumagai and Oba's correction for a charge's images, as the mean over the cell's converged structures at that charge. The level is the Fermi level at which the lowest forms that were found at the two charges tie, wherever they lie in the cell. It's counted from that edge, so one in the gap is negative. Lengths, charges and harmonic wavenumbers are r²SCAN's. In, Ga and Zn count as bonded to O within 2.65, 2.35 and 2.5 Å, and to H within 2.45, 2.2 and 2.25. A bond to O is broken or made if it passes that by 0.15 Å on both sides.", "film's_making": "The film is modelled by 8 cubic, periodic and stoichiometric cells of 180 atoms, with no surface and no hydrogen of their own. A learned potential cooled each from a melt, at 10 K/ps from 1,900 to 700 K, at no pressure. r²SCAN relaxed the cells to zero pressure, though a cube keeps a shear stress of about 1 GPa, and aged them: it put a vacancy (neutral, and +2) or a proton at each O, or a hydride beside each metal atom, relaxed, undid that and relaxed again, and kept any form that was over 0.04 eV lower with no O–O or metal–metal bond. A wider search can still find lower ones. A sputtered or ALD film isn't made so, and its structure may differ.", "known_errors": "In six cells of different compositions, r²SCAN's search for the proton went on with more starts at every O and about 70% more hops, which lowered the lowest site in one, by 0.06 eV. An anneal by a learned potential, of 32 ps at up to 900 K, then led to a deeper site in two, by 0.12 and 0.18 eV (9 and 15% of the long-range barrier), or in all six, by up to 0.5, if changes that span the cell count. None of those cells was of lowered density. Some of a site's depth in a hybrid may be a gain of the film's that r²SCAN lacks. The remaining tests were of defects at single sites in such films. Forms in five compositions were relaxed again in cells eight times as large, in r²SCAN at the lower cutoff and with no new search. Some bare vacancies then gave their electrons to the band, and fell by 0.4 to 1.5 eV (30% of r²SCAN's gap or more), so the small cell can hold forms that a film wouldn't. They were all three neutral ones whose filled level lay within 0.3 eV of the conduction edge, three of 13 from there to 0.7, and seven of nine at +1 within 0.6, but none of 13 deeper forms. With electrons kept at the defect, 39 levels moved by 0.05 eV (root mean square; 4% of that gap), and 81 formation energies by 0.06, but 20 others, in which more than five atoms move over 0.5 Å, by 0.18 (15%). At the same structures, 16 r²SCAN levels differed in VASP by 0.04 eV, and 40 formation energies by 0.07 (root mean squares; 3 and 5% of the gap). From each method's conduction edge, 29 levels lay on average 0.57 eV higher in r²SCAN than in the RPA with G₀W₀'s edge, and 0.40 higher in HSE06 (19 and 14% of G₀W₀'s gap). DD-PBE0's and HISS's differed from the RPA's by 2 and 5% of it (root mean squares), though their gaps are 17% wider. Those tests were made before the hydroxyl was searched at −1. With about twice the starts its energy stayed within 0.05 eV at 17 of 24 sites, fell at six, by up to 0.3 eV (about 25% of r²SCAN's gap), and rose at one, by 0.4. A site then also starts from the whole cell's other minima, which lowered about one in eight, by a median of 0.3 eV and up to 1.2. Others may be missed by as much. In cells eight times as large, 20 forms with two electrons trapped beside one H were relaxed again too. Five of the nine whose filled level lay over r²SCAN's conduction edge or within 0.3 eV of it gave them to the band, but none of 11 deeper ones. With their electrons kept, their levels moved by 0.05 eV (root mean square; 3% of r²SCAN's gap). With the hydroxyl, 13 r²SCAN levels differed in VASP by 0.02 eV (2% of the gap), and 11 lay on average 0.57 eV over the RPA's, HSE06's 0.36 over, DD-PBE0's 0.04 under and HISS's 0.06 over (19, 12, 1 and 2% of G₀W₀'s gap). The correction for images puts its whole charge at the H, which by a model of two point charges lowers its level by about 0.02 eV.", "lab_check": "We found no measured thermodynamic level or formation energy of this defect in an amorphous film, so those and their trends with composition are unchecked. r²SCAN and HSE06 make H a shallow donor in crystalline ZnO, In₂O₃ and β-Ga₂O₃, as H or muonium is observed to be, while DD-PBE0 and HISS put its (+1/−1) level 0.3 eV under β-Ga₂O₃'s conduction edge. In dense amorphous InGaZnO₄ each method makes the lowest H⁺ stabler than the lowest H⁻ up to the conduction edge, in all eight cells, and in HSE06 no neutral atom was stable at any of 58 sites, as measured carriers and muons imply. A hydroxyl beside two trapped electrons, which was searched after that check, is stabler than the cell's lowest H⁺ at the edge in one of them in DD-PBE0 and HISS, and in none in r²SCAN or HSE06. With no bar set, H⁻'s filled level there (at the 50 or so sites where it stood out from the valence band) was on average 27% shallower in HSE06 than a measured state that grows with H but may be OH's, and 3 to 6% deeper in HISS and DD-PBE0. Five of hydrogen's harmonic wavenumbers in crystalline ZnO and In₂O₃ were 5.3% from measured ones in r²SCAN (root mean square, with the stretches' anharmonicity taken out), which just misses our bar of 5%. HSE06's gap of amorphous InGaZnO₄ is 21% under measured ones, and DD-PBE0's and HISS's are 8 to 9% over.", "cell": {"name": "cell 8", "atoms": "In12 Ga60 O108", "side_Å": 12.98, "film's_density_g/cm³": 5.5, "defects_per_cm³": "5e+20"}, "table_in_r²SCAN": {"columns": "the O and its metals; and at its lowest minimum, H's distances to that O and to the next in Å, the furthest move of an atom of the film in Å, and the energy. Energies are in eV, over the table's lowest.", "rows": ["72 InGa2 1.001 1.83 0.5 1.29", "73 Ga3 0.974 2.07 0.4 1.16", "74 Ga3 1.002 1.57 0.5 0.99", "75 InGa2 1.035 1.58 0.5 0.59", "76 In2Ga 0.992 1.77 0.5 0.88", "77 InGa2 0.971 2.45 0.2 1.34", "78 InGa2 0.982 2.04 0.7 0.94", "79 InGa2 0.968 2.43 0.6 0.61", "80 Ga3 0.973 2.32 0.5 0.67", "81 Ga3 0.971 2.43 0.8 0.65", "82 InGa2 1.007 1.63 0.5 0.42", "83 InGa3 0.974 2.02 0.5 0.45", "84 In2Ga 0.975 2.02 0.5 0.66", "85 InGa2 0.995 1.71 0.5 1.17", "86 Ga3 0.981 2.18 0.4 1.08", "87 InGa2 0.991 1.69 0.3 0.43", "88 InGa2 0.996 1.78 1.0 0.29", "89 Ga3 1.004 1.65 0.6 0.84", "90 Ga3 0.972 2.00 1.4 0.91", "91 Ga3 0.984 1.82 0.4 0.60", "92 InGa2 0.986 1.93 0.3 1.01", "93 InGa2 1.008 1.65 0.5 0.92", "94 In2Ga2 0.995 1.70 0.5 1.70", "95 InGa2 0.968 2.22 1.0 0.57", "96 Ga3 1.031 1.46 0.8 1.65", "97 InGa2 1.030 1.49 0.6 0.81", "98 InGa2 1.021 1.47 0.5 0.66", "99 InGa2 0.980 2.01 0.6 0.77", "100 Ga3 0.981 1.91 0.5 0.98", "101 InGa2 0.990 1.77 0.4 0.67", "102 Ga3 0.981 2.06 0.7 0.97", "103 Ga3 0.983 2.01 0.3 1.40", "104 Ga2 1.004 1.64 0.5 0.52", "105 Ga3 0.978 1.97 1.0 0.93", "106 InGa2 1.003 1.58 0.8 0.83", "107 Ga3 1.001 1.69 0.5 0.85", "108 Ga3 0.966 2.40 0.9 0.75", "109 Ga3 0.975 2.17 0.2 1.07", "110 InGa2 1.070 1.41 0.6 0.70", "111 Ga3 0.969 2.33 0.8 0.51", "112 Ga3 0.974 2.35 0.3 1.10", "113 In2Ga 0.975 2.32 0.2 0.63", "114 Ga3 1.003 1.65 0.4 1.13", "115 InGa3 1.005 1.58 0.7 1.24", "116 InGa2 0.973 2.45 0.7 0.88", "117 Ga3 1.002 1.75 0.4 1.37", "118 Ga3 0.971 2.33 0.4 0.59", "119 Ga3 1.009 1.63 0.8 0.57", "120 Ga3 1.023 1.57 0.2 1.06", "121 InGa2 0.982 1.86 0.6 0.32", "122 Ga3 1.035 1.51 0.5 1.23", "123 In2Ga2 0.977 1.86 2.0 0.53", "124 InGa2 0.978 2.09 0.2 0.74", "125 In2Ga 0.994 1.77 0.3 0.86", "126 Ga3 0.984 1.99 1.1 0.74", "127 InGa2 1.020 1.58 0.7 0.85", "128 InGa2 0.986 1.83 0.3 0.71", "129 In2Ga 0.981 1.84 0.8 0.87", "130 In2Ga 0.975 1.78 0.6 0.32", "132 InGa2 1.027 1.63 0.5 0.57", "133 InGa2 0.978 2.09 0.9 0.50", "134 Ga3 0.980 2.08 0.7 0.59", "135 InGa2 1.028 1.55 0.6 0.90", "136 InGa2 0.993 1.77 0.5 0.33", "137 InGa2 1.040 1.57 0.8 0.84", "138 Ga3 1.000 1.81 0.3 1.06", "139 Ga3 0.971 2.33 1.0 0.61", "140 Ga3 0.970 1.96 0.4 1.02", "142 Ga3 0.966 2.18 0.8 0.92", "143 Ga3 1.003 1.59 1.4 1.07", "144 InGa2 0.999 1.69 0.7 0.36", "145 Ga3 0.993 1.68 0.5 0.71", "146 Ga2 1.041 1.48 0.7 0.75", "147 Ga3 0.980 2.41 0.6 1.65", "148 Ga4 1.038 1.51 0.5 1.73", "149 InGa2 0.995 1.75 0.4 0.66", "150 InGa2 1.023 1.63 0.5 1.01", "151 Ga3 1.006 1.52 1.1 0.61", "152 Ga4 0.984 1.86 0.5 1.01", "153 Ga3 1.011 1.63 0.2 1.11", "154 InGa2 1.011 1.68 0.8 1.33", "155 Ga3 1.036 1.45 0.4 0.58", "156 Ga3 1.010 1.53 0.3 0.57", "157 Ga3 0.971 2.36 0.4 0.91", "158 Ga3 0.981 2.12 0.5 1.12", "159 InGa2 0.991 1.98 0.6 1.44", "160 Ga3 0.990 1.69 0.5 0.53", "161 In3Ga 0.978 1.80 0.6 1.03", "162 InGa2 0.979 2.31 0.2 0.91", "163 Ga3 0.973 1.96 0.7 1.19", "164 Ga3 1.000 1.69 0.2 1.02", "165 InGa3 0.985 1.93 0.5 1.17", "166 InGa2 0.978 2.27 0.3 1.16", "167 Ga3 0.970 2.51 0.8 0.60", "168 Ga3 1.006 1.71 0.7 1.19", "169 InGa2 0.973 2.07 1.1 1.27", "170 Ga3 1.001 1.69 1.0 1.00", "171 InGa2 0.966 1.93 2.8 0.00", "172 InGa2 0.983 1.98 0.2 1.27", "173 Ga4 1.005 1.61 0.8 0.68", "174 Ga4 1.053 1.35 0.7 1.07", "175 Ga3 0.990 1.78 0.3 1.45", "176 In2Ga2 0.985 1.73 0.9 1.01", "177 Ga3 0.980 2.02 0.6 1.03", "178 Ga3 1.024 1.65 0.8 1.45", "179 Ga3 0.975 2.38 0.3 1.22"], "mean_eV": 0.89, "standard_deviation_eV": 0.33, "mean_by_metals_eV": {"In2Ga": "0.70 at 6 sites", "InGa2": "0.79 at 38 sites", "InGa3": "0.95 at 3 sites", "Ga3": "0.96 at 49 sites", "In2Ga2": "1.08 at 3 sites", "Ga4": "1.12 at 4 sites"}}, "O_on_which_no_minimum_was_kept": {"Ga3": 1, "In3Ga": 1}, "cell's_gap_eV": {"r²SCAN": 1.92, "HSE06": 3.04, "DD-PBE0": 4.22, "HISS": 4.04, "HSE06, relaxed": 3.08}, "lowest_at_charge_+1": [{"site": "O 171 (InGa2)", "its_metals_in_the_perfect_film_(and_how_many_O_each_has)": "Ga at 1.79 Å (4 O), Ga at 1.88 Å (4 O), In at 2.34 Å (6 O)", "hydrogen_is": "a hydroxyl", "hydrogen": [{"nearest_O_Å": 0.966, "next_O_Å": 1.93, "between_those_O_Å": 2.76, "nearest_O's_metals": "Ga at 1.88 Å (5 O), Ga at 2.03 Å (5 O)", "Bader_charge_e": 0.6}], "H's_wavenumbers_cm⁻¹": [3688, 917, 604], "film's_change": {"furthest_move": "O by 2.84 Å", "move_over_0.5_Å": "4 O and 1 Ga", "bonds_broken": "2 In–O and 3 Ga–O", "bonds_made": "1 In–O and 4 Ga–O"}, "atoms_within_3.5_Å_xyz": "H 0.00 0.00 0.00; O -0.43 -0.75 0.43; O 1.70 0.89 -0.21; Ga -2.11 -1.42 -0.08; Ga 2.41 -0.63 -0.94; O 0.15 0.86 2.53; Ga -0.59 -0.96 2.44; Ga 1.71 1.37 1.63; O 1.19 -1.60 -1.93; Ga 1.28 2.41 -1.23; O -0.60 2.54 -1.62; O -1.95 -1.35 -2.01; Ga -0.35 -1.31 -2.89; O 2.58 -0.30 2.06; O -3.35 0.00 0.00; O -2.15 -1.88 1.77; O 1.10 3.13 0.63; O 0.67 -2.28 2.51", "formation_energy_eV": {"r²SCAN": -0.78, "HSE06": -0.54, "DD-PBE0": -0.02, "HISS": -0.05, "HSE06, relaxed": -0.52}}, {"site": "O 171 (InGa2)", "its_metals_in_the_perfect_film_(and_how_many_O_each_has)": "Ga at 1.79 Å (4 O), Ga at 1.88 Å (4 O), In at 2.34 Å (6 O)", "hydrogen_is": "a hydroxyl", "hydrogen": [{"nearest_O_Å": 0.973, "next_O_Å": 1.82, "between_those_O_Å": 2.76, "nearest_O's_metals": "Ga at 1.88 Å (5 O), Ga at 2.08 Å (5 O)", "Bader_charge_e": 0.6}], "H's_wavenumbers_cm⁻¹": [3531, 1023, 662], "film's_change": {"furthest_move": "O by 2.73 Å", "move_over_0.5_Å": "4 O and 1 Ga", "bonds_broken": "2 In–O and 3 Ga–O", "bonds_made": "1 In–O and 4 Ga–O"}, "atoms_within_3.5_Å_xyz": "H 0.00 0.00 0.00; O -0.68 0.38 0.58; O 0.89 -0.52 -1.50; Ga -2.34 -0.37 0.15; Ga 2.29 0.43 -0.71; O 1.73 1.99 0.03; Ga -0.56 -0.26 -2.64; Ga -0.80 0.08 2.64; O -2.18 -0.32 -1.80; O 2.70 -1.13 0.21; O 0.45 -1.25 2.66; O -2.39 -0.75 2.01; Ga 2.22 -1.24 2.00; In 1.84 -2.48 -1.24; O -0.05 1.87 2.77; Ga 1.51 2.38 1.86; O 2.37 0.71 2.32", "formation_energy_eV": {"r²SCAN": -0.72, "HSE06": -0.47, "DD-PBE0": 0.06, "HISS": 0.06, "HSE06, relaxed": -0.45}}], "lowest_H⁻_at_charge_−1,_from_174_starts": [{"hydrogen_is": "H on metal", "hydrogen": [{"nearest_O_Å": 2.179, "its_metals": "In at 1.75 Å (5 O), In at 2.04 Å (6 O)", "Bader_charge_e": -0.44}], "H's_wavenumbers_cm⁻¹": [1814, 809, 688], "film's_change": {"furthest_move": "O by 0.74 Å", "move_over_0.5_Å": "1 O", "bonds_broken": "1 In–O", "bonds_made": "1 In–O and 1 Ga–O"}, "atoms_within_3.5_Å_xyz": "H 0.00 0.00 0.00; In -0.69 -1.18 1.10; In -0.86 0.54 -1.77; O 1.13 1.24 -1.39; Ga 1.99 0.96 0.35; O -0.91 0.65 2.34; O 2.46 -0.96 -0.02; Ga -0.85 2.18 1.31; O -2.02 -1.18 -1.50; O 0.90 2.53 0.88; O -1.88 2.08 -0.37; O 0.18 -2.84 -0.02; O 0.54 -1.45 -2.44; O -2.97 -0.27 0.86; O 2.23 0.39 2.22; Ga 1.87 -2.37 -1.15; O 0.46 -1.86 2.88", "formation_energy_eV": {"r²SCAN": 0.59, "HSE06": 0.41, "DD-PBE0": -0.1, "HISS": 0.04, "HSE06, relaxed": 0.39}}, {"hydrogen_is": "H on metal", "hydrogen": [{"nearest_O_Å": 2.194, "its_metals": "In at 1.78 Å (6 O), Ga at 1.91 Å (5 O), In at 2.28 Å (6 O)", "Bader_charge_e": -0.47}], "H's_wavenumbers_cm⁻¹": [1753, 829, 730], "film's_change": {"furthest_move": "O by 0.41 Å"}, "atoms_within_3.5_Å_xyz": "H 0.00 0.00 0.00; In -0.99 -1.24 0.81; Ga 1.70 0.85 0.15; O 0.88 1.20 -1.61; In -1.08 0.48 -1.95; O -1.17 0.57 2.14; O 2.28 -1.03 -0.27; Ga -1.08 2.12 1.12; O 0.65 2.48 0.69; O -2.04 -1.22 -1.26; O 1.98 0.30 2.01; O -0.01 -2.93 -0.23; O -2.10 2.01 -0.56; O 0.28 -1.50 -2.66; Ga 1.65 -2.46 -1.35; O 0.18 -1.94 2.66; Ga 0.89 -0.34 3.30; O -3.35 -0.26 0.75", "formation_energy_eV": {"r²SCAN": 0.6, "HSE06": 0.42, "DD-PBE0": -0.1, "HISS": 0.01, "HSE06, relaxed": 0.38}}], "level_(+1/−1)_with_H⁻_alone_at_−1,_from_the_conduction_edge_eV": {"r²SCAN": 0.69, "HSE06": 0.48, "DD-PBE0": -0.04, "HISS": 0.03, "HSE06, relaxed": 0.45}, "methods_agree_on_its_sign": false, "lowest_hydroxyls_beside_two_trapped_electrons_at_charge_−1,_from_369_starts": [{"hydrogen_is": "a hydroxyl", "hydrogen": [{"nearest_O_Å": 0.992, "next_O_Å": 1.63, "between_those_O_Å": 2.61, "nearest_O's_metals": "Ga at 1.87 Å (4 O), In at 2.19 Å (6 O)", "Bader_charge_e": 0.63}], "trapped_electrons": {"of_the_highest_filled_level": "In with 3 O has 32% (and gains 0.88 e), In with 6 O has 7% (and gains 0.13 e)", "closest_of_those_metals": "In–In at 3.05 Å, against 3.43 in the perfect film"}, "H's_wavenumbers_cm⁻¹": [3140, 1169, 878], "film's_change": {"furthest_move": "O by 0.91 Å", "move_over_0.5_Å": "3 O", "bonds_broken": "1 In–O", "bonds_made": "2 Ga–O"}, "atoms_within_3.5_Å_xyz": "H 0.00 0.00 0.00; O -0.55 -0.12 -0.82; O 1.08 -0.10 1.22; Ga -0.32 1.27 -2.05; O -1.13 -1.85 1.31; Ga 2.04 -1.45 0.39; In -2.35 -1.31 -0.44; Ga 2.04 1.55 1.07; Ga -0.29 -0.83 2.70; O 1.46 1.46 -2.33; O 2.87 -0.70 -1.02; O 1.17 -2.93 -0.36; In 0.31 -2.20 -2.29; O -1.28 2.65 -1.36; O 0.92 2.99 0.98; O -1.90 2.10 1.64; O -3.21 0.75 -0.79", "formation_energy_eV": {"r²SCAN": -0.02, "HSE06": -0.29, "DD-PBE0": -0.75, "HISS": -0.46, "HSE06, relaxed": -0.31}}, {"hydrogen_is": "a hydroxyl", "hydrogen": [{"nearest_O_Å": 0.97, "next_O_Å": 2.12, "between_those_O_Å": 2.92, "nearest_O's_metals": "Ga at 1.92 Å (4 O), In at 2.43 Å (7 O), In at 2.48 Å (5 O)", "Bader_charge_e": 0.56}], "trapped_electrons": {"of_the_highest_filled_level": "Ga with 3 O has 25% (and gains 0.76 e), In with 5 O has 14% (and gains 0.37 e)", "closest_of_those_metals": "Ga–In at 2.62 Å, against 3.24 in the perfect film"}, "H's_wavenumbers_cm⁻¹": [3645, 1052, 600], "film's_change": {"furthest_move": "O by 1.51 Å", "move_over_0.5_Å": "10 O and 3 Ga", "bonds_broken": "2 In–O and 6 Ga–O", "bonds_made": "5 In–O and 5 Ga–O"}, "atoms_within_3.5_Å_xyz": "H 0.00 0.00 0.00; O -0.89 -0.12 -0.37; O 1.77 -1.15 0.27; Ga -0.47 0.20 -2.22; Ga 0.73 -1.42 1.84; O 0.70 1.56 -1.86; Ga 0.22 2.76 -0.37; In -2.07 1.86 0.53; Ga 1.25 -2.32 -1.10; O 0.31 -1.48 -2.51; O -0.08 -2.96 0.01; In -2.19 -1.86 0.73; O -0.99 1.48 2.41; O -1.06 -1.52 2.41; O 1.29 0.12 2.76; O 2.05 2.58 0.09; Ga 2.54 1.51 -1.55; O -3.24 0.12 0.87", "formation_energy_eV": {"r²SCAN": 0.06, "HSE06": -0.13, "DD-PBE0": -0.62, "HISS": -0.43, "HSE06, relaxed": -0.15}, "notes": ["The film doesn't go back once this form is undone, but in r²SCAN stays 0.27 eV over where it began, which could hide a gain of its own."]}, {"hydrogen_is": "a hydroxyl", "hydrogen": [{"nearest_O_Å": 0.998, "next_O_Å": 1.54, "between_those_O_Å": 2.54, "nearest_O's_metals": "Ga at 1.86 Å (5 O), In at 2.10 Å (6 O)", "Bader_charge_e": 0.64}], "trapped_electrons": {"of_the_highest_filled_level": "In with 4 O has 23% (and gains 0.71 e), In with 5 O has 14% (and gains 0.42 e)", "closest_of_those_metals": "In–In at 2.84 Å, against 3.27 in the perfect film"}, "H's_wavenumbers_cm⁻¹": [2995, 1205, 891], "film's_change": {"furthest_move": "O by 3.33 Å", "move_over_0.5_Å": "3 O and 1 In", "bonds_broken": "4 In–O and 2 Ga–O", "bonds_made": "3 In–O and 3 Ga–O"}, "atoms_within_3.5_Å_xyz": "H 0.00 0.00 0.00; O -0.75 0.07 -0.65; O 1.23 -0.08 0.93; Ga -0.32 0.97 -2.22; O -1.07 -1.95 1.23; Ga 2.11 -1.48 0.19; Ga 2.05 1.57 0.81; In -2.31 -1.34 -0.58; Ga -0.52 -1.04 2.77; O 0.47 -0.84 -2.93; O 1.45 1.48 -2.46; O -1.95 2.10 1.45; O 0.91 3.00 0.76; O -1.28 2.53 -1.63; O 1.22 -3.02 -0.52; O 3.03 -1.00 -1.30; O -3.26 0.72 -0.99; Ga -2.59 2.33 -0.33", "formation_energy_eV": {"r²SCAN": 0.18, "HSE06": -0.15, "DD-PBE0": -0.63, "HISS": -0.38, "HSE06, relaxed": -0.17}, "notes": ["The film doesn't go back once this form is undone, but in r²SCAN stays 2.12 eV over where it began, which could hide a gain of its own."]}], "that_level_with_the_lower_of_H⁻_and_a_hydroxyl_beside_two_trapped_electrons_eV": {"r²SCAN": 0.38, "HSE06": 0.13, "DD-PBE0": -0.37, "HISS": -0.21, "HSE06, relaxed": 0.11}, "methods_agree_on_that_one's_sign": false, "notes": ["The defect was undone at 36 minima of charge +1, and the film gained under 0.05 eV at each."], "run_times": ["rough r²SCAN relaxations of a search, in our DFT code, 181 runs (180 to 181 atoms): 153 to 3,081 s each on 4 vCPUs (AMD EPYC, Intel Xeon).", "r²SCAN single points at the search's sites, with the search for lower states, in our DFT code, 5 runs (181 atoms): 3,006 to 5,792 s each on 8 vCPUs (AMD EPYC, Intel Xeon).", "r²SCAN relaxation and single point, in our DFT code, 11 runs (180 to 181 atoms): 227 to 702 s each on 8 vCPUs (AMD EPYC, AMD EPYC 9755, Intel Xeon).", "single points in HSE06, DD-PBE0, HISS, with the search for lower states, in our DFT code, 5 runs (181 atoms): 775 to 2,425 s each on 16 vCPUs (AMD EPYC, Intel Xeon).", "HSE06 relaxation and single point, in our DFT code, 2 runs (181 atoms): 764 to 1,562 s each on 16 vCPUs (AMD EPYC, Intel Xeon).", "single points in HSE06, DD-PBE0, HISS, with the search for lower states, in our DFT code, 16 runs (180 to 181 atoms): 40 to 85 s each on one H100.", "HSE06 relaxation and single point, in our DFT code, 7 runs (180 to 181 atoms): 23 to 31 s each on one H100.", "rough r²SCAN relaxations of a search, in our DFT code (180 atoms): 34 s on 8 vCPUs (AMD EPYC).", "single points in r²SCAN, HSE06, DD-PBE0, HISS, with the search for lower states, in our DFT code (180 atoms): 133 s on one H100.", "single points in HSE06, with the search for lower states, in our DFT code (180 atoms): 40 s on one H100.", "the whole cell's rough r²SCAN force constants, by finite differences, in our DFT code, 11 runs (181 atoms): 144 to 171 s each on one H100.", "r²SCAN saddle search and single point, in our DFT code, 12 runs (181 atoms): 245 to 873 s each on 8 vCPUs (AMD EPYC, Intel Xeon).", "HSE06 saddle search and single point, in our DFT code, 10 runs (181 atoms): 31 to 52 s each on one H100.", "the whole cell's rough r²SCAN force constants, by finite differences, in our DFT code, 4 runs (181 atoms): 9,092 to 18,401 s each on 4 vCPUs (AMD EPYC, Intel Xeon).", "HSE06 saddle search and single point, in our DFT code, 2 runs (181 atoms): 807 to 1,005 s each on 16 vCPUs (AMD EPYC).", "the molecule H₂ in each method, in our DFT code (2 atoms): 52 s on one H200.", "r²SCAN force constants by finite differences, in our DFT code, 8 runs (181 atoms): 190 to 1,992 s each on 8 vCPUs (AMD EPYC, AMD EPYC 9755, Intel Xeon)."]}